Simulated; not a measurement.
{"property": "migration barrier of a dopant or an impurity", "host": "GaSb", "host_structure": "zinc-blende", "guest": "W", "defect": "interstitial W", "charge": 1, "unpaired_electrons": 1, "choice_of_charge": "A rough first look in r²SCAN tried the charges +2, +1 and 0. This one was taken as the lowest of those over part of the gap. It needn't be the stable one at a given Fermi level.", "definition": "The highest point of the lowest path that was found on which the guest can travel without end in at least one direction, counted from the defect's lowest form (a form is a relaxed local minimum), at a fixed charge and spin. As for diffusion in equilibrium, the path needn't pass through that form, though a guest that starts there has to get out of it first. The guest may take a host atom's site while that atom stays beside it (within 3.3 Å for the lowest form, unless the path has a lower one, and about 4.7 Å on the way, or 0.3 Å more in the larger cell). It leaves out the energy to form the defect, and any trapping at others.", "method": "Plane-wave PAW DFT in our DFT code, on the host's r²SCAN lattice, with the supercell fixed and all atoms free. Forms were relaxed from many starts and joined by climbing-image elastic bands, in r²SCAN at 420 eV, in 64 sites with 2×2×2 k-points. The search then went on from its low forms and hops in 128 sites with one mean-value k-point. In all it took 211 relaxations and 106 bands in r²SCAN. r²SCAN's barrier is from single points on the deciding structures, at 520 eV with 2×2×2 k-points. HSE06's adds to each of those the change from r²SCAN to HSE06 in the 64-site cell, where both relaxed the forms and the bands. HSE06 had no search of its own. The number of unpaired electrons was held, and a path on which it changes could be lower. A charged cell has a uniform background, and no correction, which would nearly cancel in a barrier. There is no zero-point, thermal, spin–orbit or added dispersion term.", "known_errors": "Against measured barriers of interstitials, r²SCAN missed 13 in covalent semiconductors, mostly silicon, by 0.11 eV on average (at worst 0.75 too low); 5 of H, Li and He in TiO₂, SnO₂ and In₂O₃ by 0.42 eV on average (at worst 1.15 too low); and 10 loosely measured ones, most in nitrides, by 0.43 eV on average (at worst 1.15 too low). HSE06 did about as well. None was of a halogen or in HfO₂, ZrO₂ or Al₂O₃, and a measured barrier can include trapping or be along a harder direction. The search can miss a lower form or path. A second one, with other random starts and twice the effort, moved 3 of 97 barriers by over 0.1 eV. VASP, on the same structures, came within 0.02 eV of 18 r²SCAN barriers of closed-shell defects in hosts with a gap, on average, and 0.11 at worst.", "doubts": ["Some of these results are doubtful; see the notes after them."], "migration_barrier_eV": {"r2SCAN": null, "HSE06": null}, "why_null": {"r2SCAN": "An elastic band at the top of the path is highest at an end that lies above its own form, so that hop's saddle wasn't found.", "HSE06": "The runs for its lowest form or its highest saddle gave no result."}, "path": {"about": "Structures and energies here are r²SCAN's as relaxed, before the final single points, and energies count from form A. A letter stands for all of a form's copies by symmetry, and a hop may be taken either way. Up to five of the lowest forms are listed, with those on the path. Other atoms than those named may lie well off their sites. A hop's end can differ from its form's energy, since with few k-points the copies do, and since nearly alike structures count as one form.", "forms": {"A": {"r2SCAN_energy_eV": 0.0, "is": "W on a site of Ga, with a displaced Ga atom 2.5 Å from it. Nearest to the guest are 1 Ga at 2.52 Å and 4 Sb at 2.66 to 2.69 Å."}, "B": {"r2SCAN_energy_eV": 0.1, "is": "W between the sites. Nearest to the guest are 3 Ga at 2.62 to 2.66 Å, 1 Ga at 2.91 Å and 6 Sb at 3.02 to 3.15 Å."}, "C": {"r2SCAN_energy_eV": 1.04, "is": "W between the sites. Nearest to the guest are 3 Ga at 2.62 to 2.64 Å and 3 Sb at 2.70 to 2.72 Å."}, "D": {"r2SCAN_energy_eV": 1.08, "is": "W between the sites. Nearest to the guest are 1 Ga at 2.49 Å, 4 Sb at 2.71 to 3.02 Å and 2 Ga at 2.99 to 3.01 Å."}, "E": {"r2SCAN_energy_eV": 1.19, "is": "W between the sites. Nearest to the guest are 2 Ga at 2.49 to 2.58 Å, 1 Sb at 2.50 Å, 1 Ga at 2.87 Å and 2 Sb at 2.90 to 3.04 Å."}}, "hops": [{"hop": 1, "between": ["B", "D"], "largest_moves": "W by 2.2 Å", "r2SCAN_energies_along_it_eV": [0.1, 0.1, 0.54, 1.23, 1.14, 1.13, 1.14], "is_the_highest": true, "its_moments_or_occupations_change_on_the_way": true}, {"hop": 2, "between": ["D", "D"], "largest_moves": "W by 0.6 Å", "r2SCAN_energies_along_it_eV": [1.12, 1.13, 1.15, 1.17, 1.18]}], "a_sequence_of_hops_that_repeats": [1, 2, 1], "at_the_highest_saddle": "Nearest to the guest are 1 Ga at 2.46 Å, 3 Sb at 2.67 to 2.85 Å and 2 Ga at 2.82 to 2.86 Å.", "r2SCAN_top_of_the_lowest_path_found_that_passes_through_A_as_relaxed_eV": 1.83}, "other_spins_with_energies_over_this_lowest_form": [{"unpaired_electrons": 3, "lowest_form_eV": {"r2SCAN_in_the_smaller_cell": 0.13}, "top_of_its_path_eV": {"r2SCAN_in_the_smaller_cell": 0.84}}, {"unpaired_electrons": 5, "lowest_form_eV": {"r2SCAN_in_the_smaller_cell": 0.69}, "top_of_its_path_eV": {"r2SCAN_in_the_smaller_cell": 0.94}}], "r2SCAN_as_relaxed_by_sites_in_the_supercell_eV": {"64": 1.16, "128": 1.23, "64, for the larger cell's form and saddle": 1.16}, "structures": {"about": "The cells are the host's r²SCAN ones. The atoms are those within 4.5 Å of the guest, in Å from it, as r²SCAN relaxed them. The saddle needn't lie beside the lowest form.", "space_group": "F-43m (216)", "conventional_cell_ang": [[6.132, 0.0, 0.0], [0.0, 6.132, 0.0], [0.0, 0.0, 6.132]], "supercell_ang": [[0.0, 12.265, 12.265], [12.265, 0.0, 12.265], [12.265, 12.265, 0.0]], "lowest_form": ["W 0.00 0.00 0.00", "Ga -1.63 1.36 -1.36", "Sb 1.69 1.46 -1.45", "Sb -1.45 1.49 1.68", "Sb -1.45 -1.68 -1.49", "Sb 1.56 -1.54 1.55", "Ga 0.26 3.04 -3.04", "Ga -3.04 3.13 0.25", "Ga -2.98 -3.19 0.10", "Ga -2.98 -0.10 3.20", "Ga -3.04 -0.25 -3.13", "Ga 0.13 -3.19 -3.03", "Ga 0.13 3.03 3.19", "Ga 3.21 3.01 0.10", "Ga 3.21 -0.10 -3.01", "Ga 0.11 -3.12 3.12", "Ga 3.14 -3.12 0.06", "Ga 3.14 -0.06 3.12"], "highest_saddle": ["W 0.00 0.00 0.00", "Ga 0.99 2.10 -0.82", "Sb -0.87 0.18 -2.52", "Sb 2.60 0.26 0.91", "Ga -2.39 -1.24 -0.82", "Sb -0.63 -2.68 0.72", "Ga 0.95 -1.15 2.44", "Sb -0.64 3.48 0.77", "Ga -2.14 1.87 2.25", "Sb -3.76 0.38 0.76", "Sb -0.65 0.39 3.88", "Ga 0.88 -1.24 -3.91", "Ga 4.01 -1.21 -0.78", "Sb 2.42 -2.68 -2.31", "Ga 0.91 -4.25 -0.80"]}, "notes_on_the_results": {"doubts": ["The search reached its limit of time before it had tried every likely hop, so a lower path is likelier than usual.", "If the spin changes on the way, to 3 unpaired electrons, the barrier in r²SCAN in the smaller cell could be as low as 0.84 eV. The crossing between the spins wasn't calculated.", "If the spin changes on the way, to 5 unpaired electrons, the barrier in r²SCAN in the smaller cell could be as low as 0.94 eV. The crossing between the spins wasn't calculated."]}, "warnings_in_any_run_including_those_set_aside": {"cutoff_below_recommended": "The cutoff of 420 eV is below the recommended 500 eV.", "changed_orbitals": "An atom's p, d or f electrons moved to other orbitals or atoms between two SCF runs.", "changed_spin": "The magnetic moment of an atom or the cell changed by 0.9 Bohr magnetons between two SCF runs.", "lost_moment": "An atom or the cell lost its initial magnetic moment.", "neb_electronic_states": "The barrier may be based on energies from two different electronic states.", "barrier_in_doubt": "The path is highest at an end point, so it has no barrier, to the accuracy of force_tolerance.", "neb_end_point": "The last end point has a residual force of 0.112 eV/Å, so the barrier from this end point is underestimated.", "band_order_not_read": "Two electronic states cross at the path's highest point."}, "run_times": ["a first look at one charge, with several r²SCAN relaxations side by side, in our DFT code (65 atoms): 6,285 s on 16 vCPUs (AMD EPYC).", "a stretch of the search, which is many r²SCAN relaxations and elastic bands, in our DFT code, 20 runs (65 to 129 atoms): 1,189 to 8,545 s each on 32 vCPUs (AMD EPYC, Intel Xeon).", "r²SCAN single point, in our DFT code, 10 runs (65 atoms): 79 to 250 s each on 16 vCPUs (AMD EPYC).", "r²SCAN single point, at the higher cutoff and on the finer mesh, in our DFT code, 9 runs (129 atoms): 455 to 936 s each on 16 vCPUs (AMD EPYC).", "relaxations in r²SCAN and then in HSE06, in our DFT code, 3 runs (65 atoms): 758 to 1,614 s each on 16 vCPUs (AMD EPYC).", "relaxations in r²SCAN and then in HSE06, in our DFT code, 2 runs (65 atoms): 907 to 912 s each on 32 vCPUs (AMD EPYC).", "elastic bands in r²SCAN and then in HSE06, with their ends' relaxations, in our DFT code, 11 runs (65 atoms): 1,937 to 6,975 s each on 32 vCPUs (AMD EPYC, Intel Xeon).", "HSE06 single point, in our DFT code (65 atoms): 842 s on 16 vCPUs (AMD EPYC)."]}